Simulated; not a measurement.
{"formula": "Ca2Mn7P4", "space_group": "Pmn2_1", "property": "band gap", "method": {"name": "HSE06, without phonons or spin–orbit coupling", "program": "dft", "known_error": "In our tests HSE06 closed several narrow gaps, of up to 0.3 eV, and an optical one of 0.75 eV. A zero can also be false where the real crystal has a lower symmetry."}, "notes": ["The run keeps the crystal's symmetry, so it could miss a gap that needs orbitals or charges to order.", "The remaining notes are on the crystal's structure and ground state.", "A non-collinear magnetic order, of which none was calculated, may be lower.", "r²SCAN can give a metal moments that are too large, or that the real one lacks, and can choose the wrong order.", "r²SCAN's large moments on Mn made several metals' volumes over 5% too large in our tests."], "values": {"band_gap_eV": 0.0}, "structure": {"cell": {"a": 3.81, "b": 9.851, "c": 10.999}, "sites": [["Ca", "2a", 0, 0.0681, 0], ["Ca", "2a", 0, 0.4341, 0.2145], ["Mn", "2a", 0, 0.0959, 0.6824], ["Mn", "2a", 0, 0.1842, 0.4323], ["Mn", "2a", 0, 0.4036, 0.9213], ["Mn", "2a", 0, 0.4358, 0.5124], ["Mn", "2a", 0, 0.7476, 0.0919], ["Mn", "2a", 0, 0.7621, 0.321], ["Mn", "2a", 0, 0.8326, 0.7394], ["P", "2a", 0, 0.0099, 0.2865], ["P", "2a", 0, 0.3394, 0.7129], ["P", "2a", 0, 0.6525, 0.8946], ["P", "2a", 0, 0.6898, 0.5347]], "relaxed_in": "r²SCAN", "starting_structure": "a guess, made by putting other elements into another crystal's structure, and relaxing or resizing it with learned potentials"}, "ground_state": {"method": "r²SCAN", "program": "dft", "energy_above_hull_meV_per_atom": 94, "band_gap_eV": 0.0, "magnetic_order": "antiferromagnetic"}, "run_times": {"this_property": ["HSE06 single point with band energies (26 atoms, 63 k-points, bands at 12 k-points, spin-polarised): 2.5 min on 32 vCPUs (AMD EPYC).", "HSE06 single point (26 atoms, 63 k-points, spin-polarised): 5.2 min on 32 vCPUs (Intel Xeon).", "Together these used 4.1 vCPU-hours."]}}